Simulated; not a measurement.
{"formula": "V2FeNi5", "space_group": "Pbam", "property": "electric field gradients and quadrupole couplings", "method": {"name": "r²SCAN", "program": "our DFT code", "known_error": "In our tests on 74 crystals, none a known magnet or with a U, 83 quadrupole couplings lay typically 10% from the measured ones, but small ones can be far off, and in four salts with nearly degenerate d orbitals Fe's Mössbauer splittings were mostly 1.6 to 3 times too large."}, "notes": ["The gradients are for atoms at rest. Vzz is the tensor's principal value of largest size. A coupling is the size of eQVzz/h, for the isotope's tabulated quadrupole moment Q (Stone, IAEA, INDC(NDS)-0833, 2021). A site's number counts its element's sites in the structure's order.", "The gradients are those of the magnetic state, whose order, uneven filling of the orbitals or slight distortion can give a site a gradient or an asymmetry that the structure's symmetry forbids. Where it makes a site's atoms differ, the largest is given. An NQR line leaves out the hyperfine field of that order, which would split it.", "The remaining notes are on the crystal's structure and ground state.", "r²SCAN puts the magnetic metals Cr, Fe and Co too low in energy beside many of their compounds, so one that has been made can seem unstable, most of all where that element is among its competing phases.", "r²SCAN can give a metal moments that are too large, or that the real one lacks, and can choose the wrong order."], "caution": "Some of these results are doubtful; see the notes after them.", "values": {"sites": {"V": {"Vzz_1e21_V_per_m2": -0.72, "asymmetry": 0.8, "Vzz_axis": "along c", "isotope": "51V", "quadrupole_coupling_size_MHz": 0.908, "highest_NQR_line_MHz": 0.181}, "Fe": {"Vzz_1e21_V_per_m2": -1.0, "asymmetry": 0.96}, "Ni1": {"Vzz_1e21_V_per_m2": -2.79, "asymmetry": 0.19, "isotope": "61Ni", "quadrupole_coupling_size_MHz": 10.9, "highest_NQR_line_MHz": 5.51}, "Ni2": {"Vzz_1e21_V_per_m2": -2.39, "asymmetry": 0.04, "isotope": "61Ni", "quadrupole_coupling_size_MHz": 9.37, "highest_NQR_line_MHz": 4.68}, "Ni3": {"Vzz_1e21_V_per_m2": -2.28, "asymmetry": 0.06, "isotope": "61Ni", "quadrupole_coupling_size_MHz": 8.94, "highest_NQR_line_MHz": 4.47}}}, "structure": {"cell": {"a": 5.044, "b": 10.092, "c": 3.497}, "sites": [["V", "4g", 0.2451, 0.1252, 0], ["Fe", "2b", 0, 0, 0.5], ["Ni", "2d", 0, 0.5, 0.5], ["Ni", "4g", 0.2428, 0.3744, 0], ["Ni", "4h", 0.0096, 0.7501, 0.5]], "relaxed_in": "r²SCAN", "starting_structure": "a calculated one from the Alexandria database"}, "ground_state": {"method": "r²SCAN", "program": "our DFT code", "energy_above_hull_meV_per_atom": 51, "magnetic_order": "ferrimagnetic"}, "notes_on_the_results": {"notes": ["By Löwdin's projections, V's d orbitals hold 3.96 electrons, and dxy + dx²−y² − (dxz + dyz)/2 − dz² is −0.05, with z along the axis of Vzz. These counts move charge from anions to cations, so they compare only between sites with like neighbours, and to about 0.03 electron. A positive imbalance makes Vzz more positive, but uneven p orbitals, which aren't counted, often outweigh it.", "The gradient at Ni1, Ni2 and Ni3 is less sure than the known error says. In our repeats of gradients over 0.3 × 10²¹ V/m² that passed our other checks, our DFT code's and VASP's sizes differed by over a quarter at 17 of 48 sites of Ni and 12 of 44 of Ir, against 4% of all others.", "At Fe, Ni1, Ni2 and Ni3, a coarser mesh of k-points may change the gradient by up to a quarter, or by 0.04 × 10²¹ V/m² where it is small.", "Where the asymmetry is near 1, Vzz's sign and axis say little."]}, "run_times": {"this_property": ["Our DFT code, r²SCAN single point with electric field gradients, 2 runs (16 atoms, spin-polarised): 56 s (512 k-points) and 4.3 min (1,100 k-points) on 16 vCPUs.", "Our DFT code, r²SCAN single point (16 atoms, 512 k-points, spin-polarised): 71 s on 16 vCPUs (AMD EPYC).", "Together these used 1.7 vCPU-hours."]}}